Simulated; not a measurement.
{"property": "adsorption energy", "adsorbate": "SiF2", "adsorbate_name": "silicon difluoride", "adsorbate_formula": "F2Si", "surface": "bare monoclinic ZrO₂(-111)", "series": ["Adsorption of SiF2 on bare oxides, changing the oxide"], "definition": "The energy of the slab with one adsorbate, less those of the relaxed clean slab and the free adsorbate, so that a negative one means binding. It has no zero-point, thermal or spin–orbit term.", "method": "Plane-wave PAW DFT, with a dipole correction and Gaussian smearing of 0.01 eV, extrapolated to none. r²SCAN+rVV10 relaxed the slabs at a cutoff of 570 eV with the Γ point. rev-vdW-DF2, RPBE-D3, HSE06-D3 and ωB97M-V are self-consistent single points on those structures, at 510 eV (570 for ωB97M-V). D3 is the dftd3 library's, with zero damping for RPBE and Becke–Johnson damping for HSE06. The free adsorbate is in a box, at Γ. The DFT code's cutoffs are the middle of a smooth edge, and its single points have its search for lower electronic states. The slab's runs have no spin, and that with the adsorbate was tested for a magnetic state.", "slab": "The slab was cut from the bulk crystal, with 3 trilayers, of which the lowest is held. Its back is bare and relaxed. Its cell has 72 O and 36 Zr, and one adsorbate on one side, which is 0.75 per nm².", "search": "The learned potential PET-MAD with D3 proposed poses from 80 starts and 24 further moves. DFT took a few steps in 8 trials, and went on to relax 5. The search was for the whole molecule, and didn't look for its reactions, whose products may lie much lower. Whichever whole structure was lowest was relaxed further, with a tolerance of 0.005 eV/Å. DFT also started from the structure that was found for SiCl2 on the same slab, with F in place of Cl. Starts were put in contact, so a barrier may lie between the gas and a structure here.", "known_errors": "Against 25 measured energies of small molecules on bare MgO, TiO₂ and ZnO, r²SCAN+rVV10 passed our check. It missed them by 0.12 eV on average (20% of their mean), always binding too strongly, and changes between like cases by 0.08 eV (23%). The other methods' errors in the energies were 9% in rev-vdW-DF2, 17% in RPBE-D3, 24% in HSE06-D3 and 19% in ωB97M-V. None of those adsorbates had F or Si, so this case counts as unchecked. In 76 adsorptions of molecules on silicon and, less often, its oxide and nitride, mostly weak ones, the mean differences from our values corrected to CCSD(T) were 8% (0.05 eV) for r²SCAN+rVV10, 10% for rev-vdW-DF2, 12% for ωB97M-V, 15% for RPBE-D3 and 17% for HSE06-D3. In 70 random cases, two searches that were at least as thorough as this one differed by over 0.05 eV in five (by up to 1.2 eV, or about 50%), and in a sixth only one of them found a minimum with the molecule whole. So a lower structure is missed in a few per cent or more. In 25 cases, 1.3 to 2 times the area moved the energy by 0.02 eV on average (1%), and 0.19 at most. In 27 cases on nine crystalline faces, a slab half as thick again moved it by 0.01 eV on average (1%) and 0.08 at most, but on rutile TiO₂(110) the thickness moved it by up to 0.3 eV (12%).", "adsorption_energy_eV": {"r²SCAN+rVV10": -2.64, "rev-vdW-DF2": -2.23, "RPBE-D3": -1.89, "HSE06-D3": -2.61, "ωB97M-V": -2.67}, "agreement": "The 5 functionals agree on the sign. They span 0.78 eV, or 30% of r²SCAN+rVV10's value.", "in_r²SCAN+rVV10": {"geometry": {"about": "A bond here is a distance within 0.4 Å of the sum of two covalent radii, or 0.3 Å with H.", "binding": "2 of its F are each bonded to 1 Zr of the surface; its Si is bonded to 1 O of the surface.", "bonds_to_the_surface": {"adsorbate F (which had bonds to 1 Si) to surface Zr (which had bonds to 6 O)": {"ang": [2.23, 2.29], "bond_index_ICOBI": [0.31, 0.27]}, "adsorbate Si (which had bonds to 2 F) to surface O (which had bonds to 2 Zr)": {"ang": [1.69], "bond_index_ICOBI": [0.78]}}, "height_of_its_lowest_F_over_the_outermost_O_ang": 0.72, "its_most_changed_bonds_free_and_adsorbed_ang": {"Si–F": [[1.599, 1.806], [1.599, 1.765]]}, "angles_free_and_adsorbed_deg": {"at its bonded Si": [[100.6], [93.6]]}, "largest_move_in_the_slab_but_for_H_ang": {"O": 0.43}, "shortest_distance_to_its_periodic_images_ang": 9.6}, "parts_of_the_energy_eV": {"straining_the_slab": 1.11, "straining_the_adsorbate": 0.82, "joining_the_two_in_those_shapes": -4.57}, "rVV10's_term_within_the_whole_eV": -0.28, "bader_charges_e": {"net_on_the_adsorbate's_atoms": 0.02, "at_its_closest_bonds_before_and_after": {"adsorbate Si (which had bonds to 2 F)": [1.75, 1.77], "surface O (which had bonds to 2 Zr)": [-1.21, -1.51], "adsorbate F (which had bonds to 1 Si)": [-0.88, -0.88], "surface Zr (which had bonds to 6 O)": [2.65, 2.69]}}, "dipole_of_the_free_adsorbate_debye": 0.97, "shift_of_the_vacuum_level_on_adsorption_eV": 0.47, "vibrations": {"about": "Harmonic and unscaled. The slab is fixed but for atoms bonded to the adsorbate (unless 6.5 or more times as heavy as their partner), so some modes are partly the slab's. The zero-point change is with all of it fixed. The adsorbed list has only modes with over 12% of their kinetic energy on the adsorbate, so it may lack the Si–O stretching against the surface, in which mostly the slab's lighter atom moves. Modes against the surface are rough, and those under 100 cm⁻¹ aren't listed.", "free_per_cm": [864, 845, 340], "adsorbed_per_cm": [830, 546, 523, 430, 366, 326, 302, 268, 265, 241, 233, 216, 200, 190, 157, 122, 117], "change_of_zero_point_energy_on_adsorption_eV": 0.05}, "other_relaxed_structures": [{"binding": "Its Si is bonded to 2 O of the surface; 1 of its F is bonded to 1 Zr of the surface. Within the slab 2 Zr–O bonds opened.", "closest_bonds": ["adsorbate Si (which had bonds to 2 F) to surface O (which had bonds to 3 Zr), 1.58 Å", "adsorbate Si (which had bonds to 2 F) to surface O (which had bonds to 2 Zr), 1.62 Å"], "energy_from_the_same_zero_eV": -1.6}, {"binding": "Its Si is bonded to 2 O of the surface; 1 of its F is bonded to 1 Zr of the surface.", "closest_bonds": ["adsorbate Si (which had bonds to 2 F) to surface O (which had bonds to 2 Zr), 1.62 Å", "adsorbate Si (which had bonds to 2 F) to surface O (which had bonds to 3 Zr), 1.65 Å"], "energy_from_the_same_zero_eV": -1.4}, {"binding": "Its Si is bonded to 3 O of the surface; 1 of its F is bonded to 1 Zr of the surface.", "closest_bonds": ["adsorbate Si (which had bonds to 2 F) to surface O (which had bonds to 2 Zr), 1.63 Å", "adsorbate Si (which had bonds to 2 F) to surface O (which had bonds to 3 Zr), 1.69 Å"], "energy_from_the_same_zero_eV": -0.63}], "structure": {"about": "In Å, from the slab's nearest atom, with z along the outward normal.", "cell_ang": [[11.97, 0.0, 0.0], [-4.981, 11.115, 0.0], [0.0, 0.0, 26.0]], "adsorbate": ["Si 0.25 0.81 1.46", "F -1.39 1.45 1.24", "F 1.03 2.26 0.71"], "nearest_atoms_of_the_slab": ["O 0.00 0.00 0.00", "Zr 1.46 2.99 -1.36", "Zr -1.82 0.87 -0.93", "O -0.57 2.43 -1.36", "O -2.92 2.76 -0.52", "O 3.45 2.60 -0.64", "O 1.90 1.01 -1.98", "O 0.33 4.78 -1.04", "O -2.96 -1.07 -0.54", "Zr 0.96 -0.97 -1.58", "O 2.77 -1.00 -0.50", "Zr -1.71 4.26 -1.23", "Zr 3.98 0.57 -1.19"]}}, "orbital_levels_from_the_vacuum_eV": {"about": "A thin slab's edges differ from a thick crystal's, and may be those of either face. An empty level within 1.2 eV of the vacuum is left out.", "r²SCAN+rVV10": {"clean_slab_over_the_whole_zone": {"highest_filled": -6.85, "lowest_empty": -2.74}, "free_adsorbate": {"highest_filled": -7.35, "lowest_empty": -2.88}, "with_the_adsorbate_on_the_mesh": {"highest_filled": -5.95, "lowest_empty": -3.17, "shares_of_those_on_the_adsorbate": [0.85, 0.0]}}, "HSE06": {"clean_slab_over_the_whole_zone": {"highest_filled": -7.54, "lowest_empty": -2.34}, "free_adsorbate": {"highest_filled": -7.97, "lowest_empty": -2.58}, "with_the_adsorbate_on_the_mesh": {"highest_filled": -6.44, "lowest_empty": -2.77, "shares_of_those_on_the_adsorbate": [0.86, 0.0]}}}, "runs_below": "They are those on the slab with its adsorbate, and any that ran out of memory. The references' had like inputs, and are left out with their warnings. The first steps were stopped after six on purpose, which the DFT code can call a failure.", "run_times": ["search for poses with the learned potential PET-MAD-S 1.6.0 and D3 (111 atoms): 675 s on 16 vCPUs (Intel Xeon).", "r²SCAN+rVV10 first steps from several poses in the DFT code, 2 runs (111 atoms): 165 to 1,092 s each on 8 vCPUs (AMD EPYC, Intel Xeon).", "r²SCAN+rVV10 relaxation, 7 runs (111 atoms): 80 to 383 s each on 8 vCPUs (AMD EPYC, AMD EPYC 9755, Intel Xeon).", "r²SCAN+rVV10 forces at displaced structures, for vibrations, in the DFT code (111 atoms): 2,008 s on 8 vCPUs (AMD EPYC 9755).", "r²SCAN+rVV10 single point, 5 runs (111 atoms): 536 to 892 s each on 8 vCPUs (AMD EPYC 9755, Intel Xeon).", "rev-vdW-DF2 and RPBE single points (111 atoms): 77 s on 8 vCPUs (AMD EPYC 9755).", "HSE06 single point (111 atoms): 698 s on 8 vCPUs (AMD EPYC 9755).", "ωB97M-V single point (111 atoms): 2,562 s on 8 vCPUs (AMD EPYC 9755)."]}